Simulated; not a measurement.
{"formula": "NiSeO2", "space_group": "P1", "property": "phonon spectrum", "method": {"name": "harmonic phonons by finite displacements in r²SCAN+U", "program": "The DFT code for the forces and phonopy 4.13 for the dynamical matrices, with our own scripts for the force constants, their interpolation and the sums", "known_error": "In our tests of r²SCAN on magnetic insulators, mostly with a U, the highest optical frequency at Γ, without any longitudinal shift, was typically 1% from the measured one and at worst 35% (17 crystals), and the entropy, which lacks the spins' part, up to 22% too low (4). Those tests had phonopy's usual interpolation, and not this one, which hasn't been tested against measurement. It's least sure for the softest sound waves, which it can make too stiff or too soft, and so for the displacements, above all in layers, chains or molecules."}, "notes": ["The force constants are from frozen waves at 8 distinct wavevectors, on a superlattice that is at least 6 Å across. One further wave was calculated apart, and the interpolation doesn't use it.", "The LO–TO splitting is from Born charges and ε∞ found by perturbation theory with PBEsol+U, on the crystal as relaxed in PBEsol+U, with a U of 6.2 eV on Ni, so the longitudinal modes and the highest frequency are less sure than the rest.", "The optical frequencies at Γ are without the shift of the longitudinal modes.", "On a superlattice under 10 Å across the displacements may be off by 5% or more, since it has few of the long waves on which they rest.", "The sums over the modes are given whether or not the crystal survives to each temperature, and leave out anharmonicity, thermal expansion and the spins' part.", "An instability between the calculated wavevectors could be missed, as could a weak one to a uniform strain.", "The Debye temperature is that of a Debye spectrum with the same mean frequency, and can lie far from the usual one, which rests on the sound waves.", "Wavevectors q are in the reciprocal axes of the conventional cell.", "The remaining notes are on the crystal's structure and ground state.", "In our tests on oxides of divalent Mn or Ni, the gap in r²SCAN with a U was mostly too narrow, by up to 1.8 eV.", "r²SCAN+U can choose the wrong magnetic order, or give one to a crystal that really has none."], "caution": "Some of these results are doubtful; see the notes after them.", "structure": {"cell": {"a": 3.483, "b": 5.271, "c": 6.291, "alpha": 88.37, "beta": 87.6, "gamma": 89.68}, "sites": [["Ni", "1a", 0, 0, 0], ["Ni", "1a", 0.2016, 0.5157, 0.1744], ["Se", "1a", -0.0317, 0.4747, 0.6913], ["Se", "1a", 0.5006, 1.0084, 0.2806], ["O", "1a", 0.1734, 0.6625, 0.8864], ["O", "1a", 0.1855, 0.195, 0.7503], ["O", "1a", 0.241, 0.5742, 0.4741], ["O", "1a", 0.7019, 0.309, 0.1421]], "relaxed_in": "r²SCAN+U (U = 2.4 eV on Ni)", "starting_structure": "a calculated one from the Alexandria database"}, "values": {"has_imaginary_modes": false, "highest_frequency_cm-1": 822, "optical_frequencies_at_gamma_cm-1": [87, 103, 121, 126, 161, 164, 175, 186, 212, 243, 264, 292, 381, 395, 440, 474, 485, 537, 602, 724, 812], "highest_longitudinal_frequency_at_gamma_cm-1": 821, "frequencies_at_zone_boundary_cm-1": {"q = (0, 1/2, 0)": [37, 60, 69, 78, 90, 117, 138, 153, 172, 180, 192, 201, 241, 270, 308, 378, 399, 444, 479, 486, 551, 622, 752, 816], "q = (0, 0, 1/2)": [46, 53, 71, 89, 97, 109, 151, 161, 169, 179, 196, 212, 240, 269, 309, 337, 389, 443, 486, 503, 535, 641, 791, 822], "q = (0, 1/2, 1/2)": [46, 63, 71, 78, 109, 123, 146, 149, 169, 181, 218, 224, 239, 258, 313, 338, 388, 449, 487, 492, 540, 651, 731, 820], "q = (1/2, 0, 0)": [53, 70, 99, 102, 123, 133, 146, 154, 165, 174, 182, 211, 238, 267, 302, 374, 392, 453, 485, 504, 524, 593, 710, 804], "q = (1/2, 1/2, 0)": [65, 79, 105, 109, 124, 135, 155, 157, 163, 174, 182, 204, 240, 259, 297, 381, 390, 454, 482, 496, 526, 602, 715, 804], "q = (1/2, 1/2, 1/2)": [69, 88, 104, 116, 123, 136, 147, 153, 174, 184, 196, 228, 243, 258, 296, 333, 379, 461, 493, 506, 522, 620, 713, 806], "q = (1/2, 0, 1/2)": [70, 81, 91, 107, 119, 135, 147, 157, 169, 176, 207, 226, 247, 266, 299, 335, 369, 459, 496, 502, 528, 605, 712, 804]}, "dispersion_cm-1": {"(ζ, 0, 0)": {"ζ = 0": [0, 0, 0, 88, 103, 125, 127, 161, 168, 176, 186, 212, 243, 264, 292, 389, 405, 449, 477, 495, 541, 602, 726, 815], "ζ = 1/8*": [18, 24, 49, 95, 103, 126, 134, 160, 167, 174, 184, 210, 242, 264, 294, 388, 403, 449, 478, 497, 538, 601, 724, 813], "ζ = 1/4*": [38, 48, 88, 99, 108, 130, 144, 156, 166, 171, 180, 208, 241, 265, 298, 384, 398, 450, 481, 500, 532, 598, 718, 809], "ζ = 3/8*": [52, 64, 98, 102, 117, 135, 147, 152, 167, 172, 181, 209, 239, 266, 301, 377, 393, 452, 483, 503, 526, 594, 712, 805], "ζ = 1/2": [53, 70, 99, 102, 123, 133, 146, 154, 165, 174, 182, 211, 238, 267, 302, 374, 392, 453, 485, 504, 524, 593, 710, 804]}, "(0, ζ, 0)": {"ζ = 0": [0, 0, 0, 87, 103, 121, 128, 161, 164, 186, 190, 213, 250, 268, 292, 382, 395, 442, 484, 493, 550, 621, 760, 813], "ζ = 1/8*": [13, 18, 34, 85, 102, 122, 127, 159, 164, 185, 191, 214, 248, 268, 295, 381, 396, 443, 484, 491, 551, 621, 759, 814], "ζ = 1/4*": [24, 37, 62, 79, 100, 119, 128, 157, 165, 182, 193, 211, 244, 269, 301, 380, 397, 443, 483, 488, 551, 621, 756, 815], "ζ = 3/8*": [33, 54, 69, 77, 95, 117, 134, 154, 168, 180, 194, 204, 242, 269, 306, 379, 398, 444, 481, 486, 551, 622, 753, 816], "ζ = 1/2": [37, 60, 69, 78, 90, 117, 138, 153, 172, 180, 192, 201, 241, 270, 308, 378, 399, 444, 479, 486, 551, 622, 752, 816]}, "(0, 0, ζ)": {"ζ = 0": [0, 0, 0, 88, 103, 121, 128, 161, 164, 175, 186, 213, 243, 269, 299, 383, 395, 441, 484, 487, 537, 639, 790, 818], "ζ = 1/8*": [15, 17, 39, 87, 103, 121, 128, 159, 165, 176, 188, 213, 243, 269, 300, 380, 392, 442, 484, 490, 537, 640, 790, 819], "ζ = 1/4*": [29, 33, 70, 83, 102, 115, 138, 158, 166, 177, 191, 211, 242, 270, 301, 365, 389, 443, 485, 495, 536, 640, 790, 820], "ζ = 3/8*": [41, 47, 75, 86, 98, 110, 149, 158, 167, 178, 195, 211, 241, 270, 305, 347, 389, 443, 485, 501, 535, 641, 790, 821], "ζ = 1/2": [46, 53, 71, 89, 97, 109, 151, 161, 169, 179, 196, 212, 240, 269, 309, 337, 389, 443, 486, 503, 535, 641, 791, 822]}}, "density_of_states": {"bin_width_cm-1": 50, "percent_of_modes": [2, 13, 14, 16, 9, 5, 4, 7, 2, 10, 5, 0, 4, 0, 4, 1, 4]}, "mean_frequency_cm-1": 303, "mean_frequency_by_element_cm-1": {"Ni": 188, "Se": 195, "O": 415}, "debye_temperature_of_the_mean_frequency_K": 582, "widest_gap_cm-1": 37, "branch_groups": [{"branches": 12, "range_cm-1": [0, 228], "kinetic_energy_percent": {"Se": 40, "Ni": 38, "O": 23}}, {"branches": 2, "range_cm-1": [237, 272], "kinetic_energy_percent": {"O": 49, "Ni": 37, "Se": 14}}, {"branches": 1, "range_cm-1": [292, 313], "kinetic_energy_percent": {"O": 86, "Ni": 11}}, {"branches": 2, "range_cm-1": [332, 410], "kinetic_energy_percent": {"O": 75, "Ni": 16}}, {"branches": 1, "range_cm-1": [440, 461], "kinetic_energy_percent": {"O": 79, "Se": 13}}, {"branches": 2, "range_cm-1": [474, 506], "kinetic_energy_percent": {"O": 83}}, {"branches": 1, "range_cm-1": [522, 556], "kinetic_energy_percent": {"O": 88}}, {"branches": 1, "range_cm-1": [593, 676], "kinetic_energy_percent": {"O": 87, "Se": 12}}, {"branches": 2, "range_cm-1": [710, 822], "kinetic_energy_percent": {"O": 87, "Se": 13}}], "zero_point_energy_meV_per_atom": 56.4, "vibrational_free_energy_meV_per_atom": {"50 K": 56, "100 K": 53, "200 K": 40, "298 K": 19, "600 K": -85, "1000 K": -279}, "vibrational_entropy_J_per_K_mol_atoms": {"50 K": 2.4, "100 K": 7.7, "200 K": 17.3, "298 K": 24.8, "600 K": 40.2, "1000 K": 52.5}, "isochoric_heat_capacity_J_per_K_mol_atoms": {"50 K": 4.8, "100 K": 10.6, "200 K": 17.1, "298 K": 20.2, "600 K": 23.5, "1000 K": 24.4}, "isochoric_specific_heat_at_298_K_J_per_g_K": 0.477, "mean_on_site_force_constant_N_per_m": {"Ni": 161, "Se": 316, "O": 204}, "rms_displacement_along_one_axis_at_298_K_Å": {"Ni": 0.099, "Se": 0.097, "O": 0.11}, "rms_displacement_along_one_axis_at_0_K_Å": {"Ni": 0.046, "Se": 0.042, "O": 0.062}, "rms_displacement_by_axis_at_298_K_Å": {"Ni": {"a": 0.111, "b": 0.097, "c": 0.088}, "Se": {"a": 0.096, "b": 0.104, "c": 0.092}, "O": {"a": 0.129, "b": 0.104, "c": 0.096}}}, "ground_state": {"method": "r²SCAN+U", "program": "dft", "energy_above_hull_meV_per_atom": 320, "magnetic_order": "antiferromagnetic"}, "notes_on_the_results": {"notes": ["Those differ slightly, which adds to the error of any difference between the runs, and can by itself fail a check.", "For the interpolation, each force constant, apart from the dipoles' part, which is summed by Ewald's method, is shared among its pair's periodic images, with weights that fall as the seventh power of their distance, and the shares are then adjusted to meet Born and Huang's conditions of rotational invariance and zero stress. That leaves the modes at the superlattice's own wavevectors as they were calculated.", "Calculated apart, the lowest mode is 39 cm⁻¹ at q = (1/6, 1/6, 0), where the interpolation gives 33.", "The zone's boundary is listed only where a wave doubles the cell. The softest mode there has 43% of its kinetic energy on Ni, 39% on Se and 18% on O, and moves the atoms mostly along a.", "The forces are those of its calculated antiferromagnetic order at 0 K.", "The dispersion's lines are in the reciprocal axes of the conventional cell, and run from Γ up to the wave that doubles the primitive cell. A point with * is interpolated, which is least sure for the lowest branches, and can make a real mode imaginary, or an imaginary one real. At ζ = 0 the longitudinal modes have their shift for that direction. On a superlattice under 10 Å across, a low mode with * can be off by half or more, as one was in our test of HfVGe."]}, "run_times": {"this_property": ["r²SCAN+U single point, 251 runs (spin-polarised): from 18 s (16 atoms, 128 k-points) to 7.7 min (96 atoms, 18 k-points) on 16 vCPUs, summing to 5.9 h.", "PBEsol+U single point, 6 runs (16 atoms, spin-polarised): from 15 s to 43 s (both of those: 48 k-points) on 4 vCPUs (Intel Xeon), summing to 2.9 min.", "PBEsol+U single point (16 atoms, 180 k-points, spin-polarised): 21 s on 16 vCPUs (Intel Xeon).", "PBEsol+U search for the lowest filling of the orbitals, 2 runs (16 atoms, spin-polarised, light settings): 31 s (18 k-points) and 73 s (12 k-points) on 4 vCPUs (Intel Xeon).", "PBEsol+U single point, 2 runs (16 atoms, spin-polarised): 1.8 min (36 k-points, light settings) and 5.5 min (48 k-points) on 4 vCPUs (Intel Xeon).", "PBEsol+U single point (16 atoms, 36 k-points, spin-polarised, light settings): 48 s on 16 vCPUs (Intel Xeon).", "PBEsol+U relaxation (16 atoms, 48 k-points, spin-polarised, 9 steps): 30 s on 16 vCPUs (Intel Xeon).", "PBEsol+U single point with band energies, 3 runs (16 atoms, 180 k-points, spin-polarised): from 19 s (bands at 15 k-points) to 48 s (bands at 155 k-points) on 16 vCPUs (Intel Xeon), summing to 94 s.", "PBEsol+U DFPT permittivity and Born charges with their ground state (16 atoms, 120 k-points, further k-points of its own for the field's response, spin-polarised): 2.6 min on 16 vCPUs (AMD EPYC).", "phonopy, phonon spectrum and thermal properties from given force constants (8 atoms): 4 s on 4 vCPUs (Intel Xeon).", "phonopy, phonon spectrum and thermal properties from given force constants (8 atoms): 26 s on 1 vCPU (Intel Xeon).", "phonopy, phonon density of states from given force constants (8 atoms): 11 s on 1 vCPU (Intel Xeon).", "phonopy, phonon dispersion from given force constants (8 atoms): 1 s on 1 vCPU (Intel Xeon).", "Together these used 97 vCPU-hours."]}}